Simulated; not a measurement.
{"formula": "RhAl", "space_group": "Pm-3m", "property": "a structure, formation energy and energy above competing phases from up to four learned potentials", "method": {"name": "a look by learned potentials, starting from the crystal as relaxed in r²SCAN", "program": "UPET 0.3.1; MACE 0.3.16; ASE 3.30", "run_in": "the learned potential PET-MAD", "as_run": ["Learned potentials relaxed the crystal again, with its symmetry kept, so the structure and all values here come from their relaxations and not from DFT's. They give no moments and no gap. This is PET-MAD's structure."], "in_general": "Up to four learned potentials, and not DFT, relax the crystal, its elements and its likeliest competing phases: PET-MAD 1.6 and PET-OMATPES, which learned r²SCAN, and PET-OMat and MACE-MPA-0, which learned PBE. The first that suits it gives the values. None has dispersion or tells magnetic orders apart. For nine in ten dense, nonmagnetic crystals, volume was within 1% of r²SCAN's, and energy above competing phases within 25 meV per atom. ASE relaxes each structure, and our own scripts compare their energies. A gas is taken as a solid, with a fixed correction to r²SCAN's gas in the potentials that learned that functional."}, "notes": ["potential | learned from | space group | volume (Å³ per atom) | formation energy (eV per atom) | height above the lowest mixture (meV per atom)", "Fixed settings of the potentials' relaxations of a crystal and its competing phases, unless a run says otherwise: BFGS moves the atoms and the cell together, in steps of up to 0.15 Å, until the forces are under 0.003 eV/Å or ten energies in a row lie within 0.04 meV per atom. It stops after 300 steps, or fewer in a cell of over 20 atoms, and has then settled only if its energy moved by under 2 meV per atom in the last fifth of those steps."], "values": {"volume_in_a_learned_potential_at_its_own_relaxed_structure_in_Å³_per_atom": 13.24, "formation_energy_in_a_learned_potential_at_its_own_relaxed_structures_in_eV_per_atom": -1.168, "energy_above_competing_phases_in_a_learned_potential_at_its_own_relaxed_structures_in_meV_per_atom": -165}, "structure": {"cell": {"a": 2.978}, "sites": [["Rh", "1a", 0, 0, 0], ["Al", "1b", 0.5, 0.5, 0.5]], "relaxed_in": "r²SCAN", "starting_structure": "a calculated one from the Materials Project"}, "notes_on_the_results": {"notes": ["Learned potentials relaxed the crystal again, with its symmetry kept, so the structure and all values here come from their relaxations and not from DFT's. They give no moments and no gap. This is PET-MAD's structure.", "Relaxed RhAl: space group Pm-3m, 2 atoms in the primitive cell, 13.24 Å³ per atom, 8.14 g/cm³", "{\"group\": \"Pm-3m\", \"cell\": {\"a\": 2.981}, \"sites\": [[\"Rh\", \"1a\", 0, 0, 0], [\"Al\", \"1b\", 0.5, 0.5, 0.5]]}", "Neighbours: Rh has 8 Al at 2.58 Å and 6 Rh at 2.98 Å. Al has 8 Rh at 2.58 Å and 6 Al at 2.98 Å.", "PET-MAD | r²SCAN | Pm-3m | 13.24 | −1.168 | −165", "PET-OMATPES | r²SCAN | Pm-3m | 13.21 | −1.171 | −177", "PET-OMat | PBE | Pm-3m | 13.50 | −1.085 | −163", "MACE-MPA-0 | PBE | Pm-3m | 13.51 | −1.105 | −169", "Each potential's energies are on its own scale. It relaxed the elements too, and the listed phases that were likeliest to compete: 2 compounds of other formulas. In PET-MAD the energy above these competing phases is −165 meV per atom, which is the height above the mixture.", "In each potential, the lowest mixture is 79% Rh₅Al₆ (from Alexandria, space group Immm) and 21% Rh₂Al (from OQMD, space group Pnma), by atoms.", "Relaxing the crystal took 2 steps in PET-MAD, 2 steps in PET-OMATPES (from PET-MAD's result), 2 steps in PET-OMat and 3 steps in MACE-MPA-0."]}, "run_times": {"this_calculation": ["The learned potentials MACE-MPA-0, PET-MAD, PET-OMat and PET-OMATPES, relaxation in each, 7 runs: from 16 s (1 atom) to 28 s (12 atoms) on 4 vCPUs, summing to 2.6 min."]}}